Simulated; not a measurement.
{"formula": "Tl2V8O21", "space_group": "C2/m", "property": "infrared spectrum", "method": {"name": "r²SCAN, from the harmonic vibrations at Γ and the Born charges", "program": "dft", "known_error": "In our tests of r²SCAN on 200 measured infrared and Raman lines of 41 crystals, half of the frequencies were within 1.6% and nine in ten within 7%, soft ones worst, but no intensity was compared with a measurement."}, "notes": ["By symmetry, the optical modes are 30Ag + 15Bg, seen in Raman spectra alone; and 15Au + 30Bu, seen in infrared spectra alone.", "Only a few kinds of bond are examined in naming a mode's motion, so it may also stretch others.", "The lines are at their harmonic, transverse frequencies, and a negative one is imaginary. Stability away from Γ wasn't calculated. Intensities are areas, averaged over directions and for a mole of the formula as it's written. A relative one has the largest as 100, and is null where symmetry forbids the line. Brackets give the direction of the field that is absorbed. Only the main shares of the kinetic energy are given.", "The values leave out spin–orbit coupling.", "The remaining notes are on the crystal's structure and ground state.", "The gap in r²SCAN is typically 20 to 30% too narrow, by our tests."], "caution": "Some of these results are doubtful; see the notes after them.", "values": {"infrared_active_lines": 45, "strongest_line_cm-1": null, "as_calculated_for_the_unstable_structure": {"strongest_line_cm-1": null, "its_intensity_km_per_mol": null, "total_intensity_km_per_mol": 52678, "highest_polar_longitudinal_frequency_cm-1": 1081, "lines": [{"frequency_cm-1": -210, "symmetry": "Au (∥ b)", "relative_intensity": 100, "raman_active": false, "kinetic_energy": "V 69%, O 31%", "motion": "stretches V–O"}, {"frequency_cm-1": -205, "symmetry": "Bg", "relative_intensity": null, "raman_active": true, "kinetic_energy": "V 74%, O 26%", "motion": "stretches V–O"}, {"frequency_cm-1": 31, "symmetry": "Bg", "relative_intensity": null, "raman_active": true, "kinetic_energy": "Tl 100%"}, {"frequency_cm-1": 38, "symmetry": "Ag", "relative_intensity": null, "raman_active": true, "kinetic_energy": "Tl 94%"}, {"frequency_cm-1": 38, "symmetry": "Au (∥ b)", "relative_intensity": 0, "raman_active": false, "kinetic_energy": "Tl 62%, V 21%, O 16%"}, {"frequency_cm-1": 44, "symmetry": "Ag", "relative_intensity": null, "raman_active": true, "kinetic_energy": "Tl 99%"}, {"frequency_cm-1": 46, "symmetry": "Bu (⊥ b)", "relative_intensity": 0, "raman_active": false, "kinetic_energy": "V 36%, O 32%, Tl 32%"}, {"frequency_cm-1": 48, "symmetry": "Bu (⊥ b)", "relative_intensity": 1, "raman_active": false, "kinetic_energy": "Tl 61%, O 20%, V 19%"}, {"frequency_cm-1": 56, "symmetry": "Bu (⊥ b)", "relative_intensity": 0, "raman_active": false, "kinetic_energy": "O 34%, Tl 33%, V 33%"}, {"frequency_cm-1": 71, "symmetry": "Au (∥ b)", "relative_intensity": 0, "raman_active": false, "kinetic_energy": "V 59%, O 39%"}, {"frequency_cm-1": 91, "symmetry": "Ag", "relative_intensity": null, "raman_active": true, "kinetic_energy": "O 49%, V 46%"}, {"frequency_cm-1": 97, "symmetry": "Bu (⊥ b)", "relative_intensity": 0, "raman_active": false, "kinetic_energy": "O 56%, V 42%"}, {"frequency_cm-1": 107, "symmetry": "Bg", "relative_intensity": null, "raman_active": true, "kinetic_energy": "V 69%, O 30%"}, {"frequency_cm-1": 116, "symmetry": "Bu (⊥ b)", "relative_intensity": 0, "raman_active": false, "kinetic_energy": "O 51%, V 49%"}, {"frequency_cm-1": 119, "symmetry": "Ag", "relative_intensity": null, "raman_active": true, "kinetic_energy": "V 52%, O 48%"}, {"frequency_cm-1": 124, "symmetry": "Bu (⊥ b)", "relative_intensity": 9, "raman_active": false, "kinetic_energy": "V 74%, O 25%"}, {"frequency_cm-1": 133, "symmetry": "Ag", "relative_intensity": null, "raman_active": true, "kinetic_energy": "V 56%, O 44%"}, {"frequency_cm-1": 135, "symmetry": "Au (∥ b)", "relative_intensity": 2, "raman_active": false, "kinetic_energy": "V 72%, O 28%"}, {"frequency_cm-1": 140, "symmetry": "Bg", "relative_intensity": null, "raman_active": true, "kinetic_energy": "O 52%, V 48%"}, {"frequency_cm-1": 149, "symmetry": "Ag", "relative_intensity": null, "raman_active": true, "kinetic_energy": "O 67%, V 33%"}, {"frequency_cm-1": 153, "symmetry": "Bu (⊥ b)", "relative_intensity": 6, "raman_active": false, "kinetic_energy": "O 78%, V 22%"}, {"frequency_cm-1": 160, "symmetry": "Bg", "relative_intensity": null, "raman_active": true, "kinetic_energy": "O 52%, V 48%"}, {"frequency_cm-1": 163, "symmetry": "Ag", "relative_intensity": null, "raman_active": true, "kinetic_energy": "O 80%, V 20%"}, {"frequency_cm-1": 167, "symmetry": "Bu (⊥ b)", "relative_intensity": 0, "raman_active": false, "kinetic_energy": "O 76%, V 24%"}, {"frequency_cm-1": 172, "symmetry": "Au (∥ b)", "relative_intensity": 47, "raman_active": false, "kinetic_energy": "O 72%, V 28%"}, {"frequency_cm-1": 174, "symmetry": "Bg", "relative_intensity": null, "raman_active": true, "kinetic_energy": "O 61%, V 39%"}, {"frequency_cm-1": 188, "symmetry": "Ag", "relative_intensity": null, "raman_active": true, "kinetic_energy": "O 80%, V 20%"}, {"frequency_cm-1": 216, "symmetry": "Ag", "relative_intensity": null, "raman_active": true, "kinetic_energy": "V 58%, O 42%"}, {"frequency_cm-1": 224, "symmetry": "Bu (⊥ b)", "relative_intensity": 3, "raman_active": false, "kinetic_energy": "O 90%"}, {"frequency_cm-1": 232, "symmetry": "Au (∥ b)", "relative_intensity": 0, "raman_active": false, "kinetic_energy": "O 99%"}, {"frequency_cm-1": 235, "symmetry": "Bu (⊥ b)", "relative_intensity": 3, "raman_active": false, "kinetic_energy": "O 82%, V 18%"}, {"frequency_cm-1": 252, "symmetry": "Bu (⊥ b)", "relative_intensity": 0, "raman_active": false, "kinetic_energy": "O 77%, V 23%"}, {"frequency_cm-1": 253, "symmetry": "Ag", "relative_intensity": null, "raman_active": true, "kinetic_energy": "O 87%"}, {"frequency_cm-1": 263, "symmetry": "Ag", "relative_intensity": null, "raman_active": true, "kinetic_energy": "O 88%"}, {"frequency_cm-1": 264, "symmetry": "Bg", "relative_intensity": null, "raman_active": true, "kinetic_energy": "O 69%, V 31%"}, {"frequency_cm-1": 266, "symmetry": "Au (∥ b)", "relative_intensity": 4, "raman_active": false, "kinetic_energy": "O 83%, V 17%"}, {"frequency_cm-1": 271, "symmetry": "Au (∥ b)", "relative_intensity": 14, "raman_active": false, "kinetic_energy": "O 72%, V 28%"}, {"frequency_cm-1": 275, "symmetry": "Bg", "relative_intensity": null, "raman_active": true, "kinetic_energy": "O 81%, V 19%"}, {"frequency_cm-1": 276, "symmetry": "Bu (⊥ b)", "relative_intensity": 17, "raman_active": false, "kinetic_energy": "O 84%, V 16%"}, {"frequency_cm-1": 282, "symmetry": "Au (∥ b)", "relative_intensity": 9, "raman_active": false, "kinetic_energy": "O 81%, V 19%"}, {"frequency_cm-1": 283, "symmetry": "Bg", "relative_intensity": null, "raman_active": true, "kinetic_energy": "O 60%, V 40%"}, {"frequency_cm-1": 289, "symmetry": "Bg", "relative_intensity": null, "raman_active": true, "kinetic_energy": "O 87%"}, {"frequency_cm-1": 292, "symmetry": "Au (∥ b)", "relative_intensity": 3, "raman_active": false, "kinetic_energy": "O 85%"}, {"frequency_cm-1": 295, "symmetry": "Bu (⊥ b)", "relative_intensity": 1, "raman_active": false, "kinetic_energy": "O 87%"}, {"frequency_cm-1": 298, "symmetry": "Ag", "relative_intensity": null, "raman_active": true, "kinetic_energy": "O 71%, V 29%"}, {"frequency_cm-1": 303, "symmetry": "Bu (⊥ b)", "relative_intensity": 38, "raman_active": false, "kinetic_energy": "O 55%, V 45%"}, {"frequency_cm-1": 309, "symmetry": "Ag", "relative_intensity": null, "raman_active": true, "kinetic_energy": "O 93%"}, {"frequency_cm-1": 324, "symmetry": "Ag", "relative_intensity": null, "raman_active": true, "kinetic_energy": "O 66%, V 34%"}, {"frequency_cm-1": 328, "symmetry": "Ag", "relative_intensity": null, "raman_active": true, "kinetic_energy": "O 68%, V 32%"}, {"frequency_cm-1": 337, "symmetry": "Bg", "relative_intensity": null, "raman_active": true, "kinetic_energy": "O 96%"}, {"frequency_cm-1": 339, "symmetry": "Au (∥ b)", "relative_intensity": 0, "raman_active": false, "kinetic_energy": "O 93%"}, {"frequency_cm-1": 342, "symmetry": "Bu (⊥ b)", "relative_intensity": 7, "raman_active": false, "kinetic_energy": "O 71%, V 29%"}, {"frequency_cm-1": 343, "symmetry": "Ag", "relative_intensity": null, "raman_active": true, "kinetic_energy": "V 53%, O 47%"}, {"frequency_cm-1": 360, "symmetry": "Bu (⊥ b)", "relative_intensity": 1, "raman_active": false, "kinetic_energy": "O 81%, V 19%"}, {"frequency_cm-1": 382, "symmetry": "Bu (⊥ b)", "relative_intensity": 0, "raman_active": false, "kinetic_energy": "O 87%"}, {"frequency_cm-1": 385, "symmetry": "Ag", "relative_intensity": null, "raman_active": true, "kinetic_energy": "O 74%, V 26%"}, {"frequency_cm-1": 395, "symmetry": "Ag", "relative_intensity": null, "raman_active": true, "kinetic_energy": "O 65%, V 35%"}, {"frequency_cm-1": 403, "symmetry": "Bu (⊥ b)", "relative_intensity": 2, "raman_active": false, "kinetic_energy": "O 83%, V 17%"}, {"frequency_cm-1": 435, "symmetry": "Ag", "relative_intensity": null, "raman_active": true, "kinetic_energy": "O 80%, V 20%"}, {"frequency_cm-1": 445, "symmetry": "Au (∥ b)", "relative_intensity": 0, "raman_active": false, "kinetic_energy": "O 96%", "motion": "stretches V–O"}, {"frequency_cm-1": 451, "symmetry": "Bu (⊥ b)", "relative_intensity": 6, "raman_active": false, "kinetic_energy": "O 93%"}, {"frequency_cm-1": 452, "symmetry": "Bg", "relative_intensity": null, "raman_active": true, "kinetic_energy": "O 99%", "motion": "stretches V–O"}, {"frequency_cm-1": 470, "symmetry": "Ag", "relative_intensity": null, "raman_active": true, "kinetic_energy": "O 67%, V 33%"}, {"frequency_cm-1": 479, "symmetry": "Au (∥ b)", "relative_intensity": 86, "raman_active": false, "kinetic_energy": "O 95%", "motion": "stretches V–O"}, {"frequency_cm-1": 479, "symmetry": "Bu (⊥ b)", "relative_intensity": 5, "raman_active": false, "kinetic_energy": "O 89%"}, {"frequency_cm-1": 494, "symmetry": "Bg", "relative_intensity": null, "raman_active": true, "kinetic_energy": "O 92%", "motion": "stretches V–O"}, {"frequency_cm-1": 508, "symmetry": "Ag", "relative_intensity": null, "raman_active": true, "kinetic_energy": "O 64%, V 36%"}, {"frequency_cm-1": 511, "symmetry": "Bu (⊥ b)", "relative_intensity": 0, "raman_active": false, "kinetic_energy": "O 76%, V 24%"}, {"frequency_cm-1": 520, "symmetry": "Bu (⊥ b)", "relative_intensity": 0, "raman_active": false, "kinetic_energy": "O 90%"}, {"frequency_cm-1": 524, "symmetry": "Ag", "relative_intensity": null, "raman_active": true, "kinetic_energy": "O 78%, V 22%"}, {"frequency_cm-1": 527, "symmetry": "Au (∥ b)", "relative_intensity": 40, "raman_active": false, "kinetic_energy": "O 83%, V 17%", "motion": "stretches V–O"}, {"frequency_cm-1": 539, "symmetry": "Ag", "relative_intensity": null, "raman_active": true, "kinetic_energy": "O 87%"}, {"frequency_cm-1": 558, "symmetry": "Ag", "relative_intensity": null, "raman_active": true, "kinetic_energy": "O 92%"}, {"frequency_cm-1": 602, "symmetry": "Bu (⊥ b)", "relative_intensity": 7, "raman_active": false, "kinetic_energy": "O 67%, V 33%"}, {"frequency_cm-1": 646, "symmetry": "Au (∥ b)", "relative_intensity": 0, "raman_active": false, "kinetic_energy": "O 98%", "motion": "stretches V–O"}, {"frequency_cm-1": 686, "symmetry": "Bg", "relative_intensity": null, "raman_active": true, "kinetic_energy": "O 98%", "motion": "stretches V–O"}, {"frequency_cm-1": 713, "symmetry": "Bu (⊥ b)", "relative_intensity": 23, "raman_active": false, "kinetic_energy": "O 93%", "motion": "stretches V–O"}, {"frequency_cm-1": 746, "symmetry": "Bg", "relative_intensity": null, "raman_active": true, "kinetic_energy": "O 97%", "motion": "stretches V–O"}, {"frequency_cm-1": 750, "symmetry": "Ag", "relative_intensity": null, "raman_active": true, "kinetic_energy": "O 88%", "motion": "stretches V–O"}, {"frequency_cm-1": 760, "symmetry": "Bu (⊥ b)", "relative_intensity": 38, "raman_active": false, "kinetic_energy": "O 83%, V 17%", "motion": "stretches V–O"}, {"frequency_cm-1": 785, "symmetry": "Ag", "relative_intensity": null, "raman_active": true, "kinetic_energy": "O 76%, V 24%", "motion": "stretches V–O"}, {"frequency_cm-1": 856, "symmetry": "Bu (⊥ b)", "relative_intensity": 12, "raman_active": false, "kinetic_energy": "O 83%, V 17%", "motion": "stretches V–O"}, {"frequency_cm-1": 979, "symmetry": "Bu (⊥ b)", "relative_intensity": 19, "raman_active": false, "kinetic_energy": "O 78%, V 22%", "motion": "stretches V–O"}, {"frequency_cm-1": 986, "symmetry": "Ag", "relative_intensity": null, "raman_active": true, "kinetic_energy": "O 75%, V 25%", "motion": "stretches V–O"}, {"frequency_cm-1": 1012, "symmetry": "Bu (⊥ b)", "relative_intensity": 8, "raman_active": false, "kinetic_energy": "O 74%, V 26%", "motion": "stretches V–O"}, {"frequency_cm-1": 1021, "symmetry": "Ag", "relative_intensity": null, "raman_active": true, "kinetic_energy": "O 74%, V 26%", "motion": "stretches V–O"}, {"frequency_cm-1": 1032, "symmetry": "Bu (⊥ b)", "relative_intensity": 8, "raman_active": false, "kinetic_energy": "O 74%, V 26%", "motion": "stretches V–O"}, {"frequency_cm-1": 1032, "symmetry": "Ag", "relative_intensity": null, "raman_active": true, "kinetic_energy": "O 74%, V 25%", "motion": "stretches V–O"}, {"frequency_cm-1": 1053, "symmetry": "Bu (⊥ b)", "relative_intensity": 13, "raman_active": false, "kinetic_energy": "O 74%, V 26%", "motion": "stretches V–O"}, {"frequency_cm-1": 1066, "symmetry": "Ag", "relative_intensity": null, "raman_active": true, "kinetic_energy": "O 75%, V 25%", "motion": "stretches V–O"}]}}, "structure": {"cell": {"a": 15.276, "b": 3.547, "c": 14.994, "beta": 90.26}, "sites": [["Tl", "4i", 0.4738, 0, 0.6869], ["V", "4i", 0.0912, 0, 0.927], ["V", "4i", 0.1702, 0, 0.5246], ["V", "4i", 0.1915, 0, 0.732], ["V", "4i", 0.3114, 0, 0.9273], ["O", "2a", 0, 0, 0], ["O", "4i", 0.0485, 0, 0.8291], ["O", "4i", 0.0951, 0, 0.45], ["O", "4i", 0.1173, 0, 0.6267], ["O", "4i", 0.1941, 0, 0.034], ["O", "4i", 0.2153, 0, 0.8601], ["O", "4i", 0.2858, 0, 0.6882], ["O", "4i", 0.2894, 0, 0.4701], ["O", "4i", 0.3358, 0, 0.2577], ["O", "4i", 0.3816, 0, 0.0472], ["O", "4i", 0.388, 0, 0.8568]], "relaxed_in": "r²SCAN", "starting_structure": "a calculated one from the Materials Project"}, "ground_state": {"method": "r²SCAN", "program": "dft", "energy_above_hull_meV_per_atom": 10, "magnetic_order": "none"}, "notes_on_the_results": {"notes": ["The mode at 210i cm⁻¹ would give the strongest line if its frequency were real. The second strongest line, at 479 cm⁻¹, is 86% as strong as the strongest, so a small error could make them change places. No line or strength counts as a value, since the structure is unstable.", "The Born charges, as means over directions and each element's atoms, are 2.14 for Tl, 5.58 for V and −2.33 for O. A line's dipole needn't follow from the mean Born charges, since their principal values run from 1.45 to 2.70 for Tl, from 2.68 to 10.37 for V and from −8.36 to −0.41 for O.", "An imaginary frequency means that in r²SCAN the crystal would distort along that vibration. Moving the atoms along the vibration at 210i cm⁻¹ would lower the space group to C2."]}, "run_times": {"this_property": ["r²SCAN DFPT Γ-point phonons, permittivity and Born charges with their ground state (31 atoms, 48 k-points, further k-points of its own for the field's response): 2.2 min on 16 vCPUs (Intel Xeon)."]}}